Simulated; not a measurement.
{"formula": "Ti3Te4", "space_group": "C2/m", "property": "dilute substitutional solute", "of": {"solute": "Cu"}, "method": {"name": "r²SCAN+rVV10 supercell, relaxed in a fixed cell and corrected for its strain", "program": "dft", "known_error": "In pure non-magnetic metals, plain r²SCAN missed 22 measured heats of solution by 0.13 eV on average and up to 0.5, 32 changes of volume by 0.6 Å³ and up to 3.8, with transition metals' the worst, and 18 bindings with a vacancy by 0.07 eV and up to 0.2, and all three heats at saturation were 0.3 to 0.7 eV too high; no compound was checked; no magnet was checked in this functional."}, "notes": ["One atom of Cu took the place of one of Ti or Te in a ferrimagnetic supercell of 56 atoms that repeats every 10.4 Å, and the atoms were relaxed in the fixed cell. Each of four unlike sites was calculated.", "An element's sites are numbered in the order in which the structure lists them.", "The values leave out spin–orbit coupling.", "The remaining notes are on the crystal's structure and ground state.", "r²SCAN+rVV10 can give a metal moments that are too large, or that the real one lacks, and can choose the wrong order."], "structure": {"cell": {"a": 14.501, "b": 3.855, "c": 6.981, "beta": 117.95}, "sites": [["Ti", "2a", 0, 0, 0], ["Ti", "4i", 0.2505, 0, 0.298], ["Te", "4i", 0.1091, 0, 0.4516], ["Te", "4i", 0.3635, 0, 0.0312]], "relaxed_in": "r²SCAN+rVV10", "starting_structure": "a calculated one from the Materials Project"}, "values": {"replaces": "Ti", "site": ["Ti", "2a", 0, 0, 0], "heat_of_solution_from_its_element_eV": 0.51, "chemical_potential_of_the_replaced_atom_for_that_heat_from_its_element_eV": -0.99, "heat_of_solution_at_saturation_eV": 0.51, "change_of_volume_Å3_per_solute_atom": -6.4}, "ground_state": {"method": "r²SCAN+rVV10", "program": "dft", "energy_above_hull_meV_per_atom": 0, "magnetic_order": "ferrimagnetic"}, "notes_on_the_results": {"notes": ["Its heat of solution on Ti1 is 0.51 eV, counted from fcc Cu (space group Fm-3m). That is for the growth of the host that favours the solute most, with a chemical potential, counted from the element at 0 K, of −0.99 eV for Ti, in equilibrium with solid Ti₅Te₈ from the Materials Project. The heat would be 0.79 eV on Ti2, 2.14 eV on Te2 and 2.25 eV on Te1, in the growth that favours each. So those differences needn't be site preferences. The Cu prefers the site of Ti1 to that of Te2 by 1.98 eV where the host is grown poorest in Ti, and the site of Ti1 to that of Te2 by 1.16 eV where it is poorest in Te. None of the compounds of Cu that were calculated would form first in that growth, so the heat at saturation is the same. The higher the heat at saturation, the less dissolves.", "With the Cu on Ti1, relaxing moves the nearest atoms: 6 Te by 0.03 Å inwards on average; 2 Ti by 0.02 Å inwards. The Cu stays on the site, and as nearest neighbours has 6 Te at 2.74 to 2.83 Å and 2 Ti at 3.21 Å. By the cell's stress and the host's bulk modulus, each atom of Cu would shrink the crystal by 6.4 Å³, or 26% of a mean atom's volume. The Cu has next to no moment. It changes the crystal's net moment by +2.95 μB.", "On Ti2 the Cu would change the volume by −0.5 Å³, ends 0.54 Å off the site, and has 3 Te at 2.51 to 2.57 Å. On Te2 it would change the volume by −11.9 Å³, and has 5 Ti at 2.73 to 3.18 Å. On Te1 it would change the volume by −11.3 Å³, and has 4 Ti at 2.67 to 2.77 Å and 1 Te at 3.14 Å.", "No site between the atoms was calculated. Each cell was relaxed again after the Cu had been pushed 0.3 Å off its place, so that no symmetry could hold it. That lowered the cell's energy by 0.04 eV for the lone Cu on Te2, and the results above are for that form. A lower form may still have been missed. Zero-point motion and the entropy of vibrations are left out."]}, "run_times": {"this_property": ["Choice of a supercell: 4 s on 16 vCPUs (AMD EPYC).", "r²SCAN+rVV10 single point (7 atoms, 864 k-points, spin-polarised): 2.9 min on 16 vCPUs (AMD EPYC).", "r²SCAN+rVV10 single point, 20 runs (spin-polarised): from 88 s (56 atoms, 18 k-points) to 18 min (56 atoms, 108 k-points) on 16 vCPUs (AMD EPYC), summing to 1.8 h.", "r²SCAN+rVV10 relaxation in a fixed cell, 13 runs (56 atoms, 18 k-points, spin-polarised): from 2.5 min (5 steps) to 15 min (8 steps) on 16 vCPUs (AMD EPYC), summing to 82 min.", "Together these used 52 vCPU-hours.", "Its runs, timed or not, include those on the perfect crystal, but not any shared ones behind its elements' energies and its competing phases."]}}